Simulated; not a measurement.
{"formula": "RaSrCu3AmO7", "space_group": "Pmm2", "property": "orbital make-up of the electronic states", "method": {"name": "r²SCAN+U (U = 3 eV on Cu), with Löwdin's projections of the states", "program": "our DFT code", "known_error": "In our tests on eleven compounds of Cr to Ni, VASP's U, which acts on other orbitals than our DFT code's, gave the d states 1 to 9 points more of the valence edge, in one made the lowest empty state another band's, and moved the d states' centre up by up to 0.4 eV and the anion's p down by up to 0.6 in the five where those were compared, while another choice of orbitals often changes a share by 10 to 60% of itself."}, "notes": ["Our DFT code projects the states on free atoms' orbitals, made orthogonal by Löwdin's method, and our own script averages over energy, so counts and shares are approximate.", "A shell's centre is the mean energy of the middle 80% of its filled states, over all its element's atoms, and its marks are the means around their 10% and 90% points. Its count includes its share of the bonds, so a formally empty shell has one too.", "What a shell has below the lowest energy that is counted, as in the 2s bands of N, O and F, is left out, so its count can be short.", "Energies are from the Fermi level, and states are counted down to −12 eV. A shell may have gaps between its marks, so its centre is a mean and needn't be a level. Weight in a distant band can pull a mark far out, and the centre too.", "The U lowers the filled states of the shell that it acts on and raises the empty ones, so these figures depend on its size.", "In reality the 5f states of Am are much changed by spin–orbit coupling and by correlation, which are left out, so their figures are only a rough guide.", "Densities of states are of both spins, and are converged to about 5%, except beside narrow peaks and in dips. Those at the Fermi level are averaged over about 0.1 eV, so beside a steep edge they take in its tail.", "The rest of the states lies in shells that aren't named, such as most elements' outer s, or in no orbital, as between the atoms. Most metals' empty p shells aren't projected on, so their neighbours' counts and shares take in part of that weight.", "The empty d shells of Ra and Sr are projected on for the shares, and not for the counts.", "The d shells of Ra, Sr and Am are wide enough to take in part of the neighbours' states, so their weight in the filled states and at the Fermi level can be too high.", "The remaining notes are on the crystal's structure and ground state.", "Nearly all the compounds of Am and Ra from which the hull is built are copies of like elements' compounds, so a missing competing phase is likelier than usual.", "A partly filled 5f shell has several states in r²SCAN, and a calculation can end in one that is up to 0.1 eV per atom above the lowest, with another gap and another ranking of the magnetic orders. In our tests against measurement, r²SCAN bound trivalent americium too weakly, by about 0.8 eV for each Am atom, and tetravalent by 0.4. So it can make americium divalent where it really isn't.", "The ground state's moments on americium are the spins alone, without the orbital moments that spin–orbit coupling brings. In trivalent americium, the usual kind, the orbital moment cancels the spin, so americium may really have no moment.", "r²SCAN puts the filled 5f levels of americium too high and the empty ones too low, which can close a gap.", "r²SCAN+U can choose the wrong magnetic order, or give one to a crystal that really has none."], "caution": "The crystal's structure or ground state is in some doubt; see the notes after the results.", "values": {"filled_shells": {"Cu 3d": {"electrons_per_atom": 9.2, "centre_eV": -4.32, "lower_mark_eV": -6.0, "upper_mark_eV": -2.1}, "Am 6d": {"electrons_per_atom": 1.3, "centre_eV": -4.49, "lower_mark_eV": -6.8, "upper_mark_eV": -2.4}, "Am 5f": {"electrons_per_atom": 6.0, "centre_eV": -1.22, "lower_mark_eV": -3.0, "upper_mark_eV": -0.3}, "O 2p": {"electrons_per_atom": 5.1, "centre_eV": -3.1, "lower_mark_eV": -6.0, "upper_mark_eV": -1.0}}, "states_at_the_fermi_level_per_eV_per_atom": 0.37, "mean_states_per_eV_per_atom_in_ranges_from_the_fermi_level": {"−1.5 to 0 eV": 0.7, "−0.3 to 0 eV": 0.19, "0 to 0.3 eV": 0.17, "0 to 1.5 eV": 0.23}, "shares_at_the_fermi_level_percent": {"Am 5f": 68, "O 2p": 20, "Cu 3d": 8, "the rest": 3}, "states_at_the_fermi_level_per_eV_per_atom_of_its_element": {"Ra 6d": 0.01, "Sr 4d": 0.011, "Cu 3d": 0.13, "Am 6d": 0.023, "Am 5f": 3.3, "O 2p": 0.14}}, "structure": {"cell": {"a": 3.799, "b": 3.932, "c": 11.691}, "sites": [["Ra", "1a", 0, 0, 0], ["Sr", "1a", 0, 0, 0.3524], ["Cu", "1d", 0.5, 0.5, 0.1828], ["Cu", "1d", 0.5, 0.5, 0.5209], ["Cu", "1d", 0.5, 0.5, 0.8182], ["Am", "1a", 0, 0, 0.669], ["O", "1b", 0, 0.5, 0.5478], ["O", "1b", 0, 0.5, 0.7918], ["O", "1c", 0.5, 0, 0.1908], ["O", "1c", 0.5, 0, 0.5461], ["O", "1c", 0.5, 0, 0.7914], ["O", "1d", 0.5, 0.5, 0.0226], ["O", "1d", 0.5, 0.5, 0.341]], "relaxed_in": "r²SCAN+U (U = 3 eV on Cu)", "starting_structure": "a guess, made by putting other elements into another crystal's structure, with its cell estimated from like compounds, by learned potentials and a fit to DFT's volumes"}, "ground_state": {"method": "r²SCAN+U", "program": "our DFT code", "energy_above_hull_meV_per_atom": 88, "magnetic_order": "antiferromagnetic"}, "notes_on_the_results": {"notes": ["Within 1.5 eV of the Fermi level the density of states, per eV and atom and averaged over about 0.1 eV, is highest (1.20) at −1.35 eV. Within 1.5 eV of the Fermi level it is lowest (0.062) at +0.30 eV.", "The remaining notes are on the crystal's structure and ground state.", "One compound that might be among its lowest competing phases, Ra₈Sr₂Cu₁₅Am₅O₃₅ (structure by analogy, space group Pmm2, with 65 atoms in its primitive cell), went uncalculated, so the energy above the hull may be too low.", "The electrons with a U may settle in several states, and this is the lowest that a search found in this cell.", "The crystal comes out as a metal with its U, which suits insulators: a U favours moments, and an order of charges or orbitals that would open a gap can be missed."]}, "run_times": {"this_property": ["Our DFT code, r²SCAN+U single point with density of states, 2 runs (26 atoms, 7×7×7 k-mesh, 13×13×13 k-mesh for the density of states, spin-polarised): 31 to 43 min each on 16 vCPUs (Intel Xeon).", "Our DFT code, r²SCAN+U single point with density of states, 2 runs (26 atoms, 10×10×10 k-mesh, 13×13×13 k-mesh for the density of states, spin-polarised): 32 to 35 min each on 32 vCPUs.", "Together these used 56 vCPU-hours.", "Of these, the runs added for the analysis of the shells (methods run: r²SCAN+U) used 30 vCPU-hours.", "Of these, the runs added for the analysis of the Fermi level (methods run: r²SCAN+U) used 25 vCPU-hours.", "A calculation may also rest on runs that weren't added for it."]}}